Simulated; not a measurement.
{"title": "A matched pair for the selective deposition of Mo: MoOCl₄, with no inhibitor, on H-terminated Si and on SiO₂", "precursor": "MoOCl₄ [tetrachlorooxomolybdenum]", "co-reactant": "H₂ [hydrogen]", "series": ["Selective deposition: MoOCl₄ [tetrachlorooxomolybdenum], with no inhibitor, on two surfaces. The first is each member in turn, and the second is amorphous SiO₂ with 4.1 OH per nm²", "Selective deposition: each precursor, with no inhibitor, on two surfaces. The first is Si(100)-(2×1), with one H on each dimer atom, and the second is amorphous SiO₂ with 4.1 OH per nm²"], "method": "Plane-wave PAW DFT, on periodic slabs. Learned potentials quenched any glass and proposed the poses and paths, and r²SCAN+rVV10 refined the lowest, so it gives the structures, bond lengths and charges. The other functionals' energies are single points on those structures, with hybrids only where the slab has a gap. A lower pose or path may exist, and only a few sorts of first reaction were searched.", "known_errors": "Such calculations failed our test of whether they predict a measured selectivity. A kinetic rule, which we fixed beforehand, turned their energies into a call of growth on one surface, on the other, or with no selectivity. It was right for 22 of 50 published cases (44%), where always saying “no selectivity” is right for 25. Of the 25 selective cases it got 6 and had 3 backwards, and it called 9 of the other 25 selective. Where all the functionals agreed it was right for 19 of 38. On 24 further cases it got 11, as does that same guess. This tests the slabs, the energies and that rule together, and says nothing of any one energy's accuracy. The simpler comparisons of rates that are given here weren't tested themselves, and neither they nor the methods' agreement should be read as a forecast of whether or where a film grows. Each surface is one small, ideal patch, which is taken to stay as it is. A rate is that of the most reactive site that was found, however scarce, so a face with few such sites can seem as reactive as one with many. Steps, grain boundaries, dirt, later reactions, the precursor's decomposition in the gas and the growth of nuclei are left out, so a ratio of first steps' rates isn't a film's selectivity. This method's transition states missed our check against measurements: r²SCAN+rVV10 put 18 of 19, mostly of small molecules on silicon and metals, lower against the gas than experiments do, and was off by 0.38 eV on average (76% of their mean size, or 3.7 decades in a rate at 250 °C), and rev-vdW-DF2 by 0.30 eV (59%). A second check judged r²SCAN+rVV10's mean errors by pass marks that we fixed beforehand. Its measurements are mostly of small molecules, and its desorptions mostly of weakly bound ones, near 200 K. The 55 free-energy barriers to desorption from metals were 22% off, mostly too high, which passes, but is no better than guessing one value for all (rev-vdW-DF2 was 30% off, mostly too low, and misses). Without Au and Ag r²SCAN+rVV10's error is 32%, which would miss. The 31 on bare oxides and graphite were 18% off, which passes (rev-vdW-DF2 was 29% off, and misses). The 20 prefactors of desorption were 1.5 decades off, mostly too high, which only just passes, but is no better than guessing one value for all. The 16 free-energy barriers to a first reaction on metals were 26% off, mostly too low, which misses (rev-vdW-DF2 was 26% off, mostly too low, and misses). The 14 free-energy barriers to a layer's decomposition on metals were 51% off, mostly too high, which misses, and is no better than guessing one value for all (rev-vdW-DF2 was 50% off, and misses). The worst was four times too high, in a perfect layer that left its fragments no free site, and 3 more layers gave no value. The 10 chances that a precursor reacts at a collision were 4.2 decades off, too high in 8, which misses, and is no better than guessing one value for all (rev-vdW-DF2 was 4.0 decades off, too high in 8, and misses). About half of those references are our estimates from the dose that saturates a face, whereas the calculation is for its best site. The 12 chances that H₂ or CH₄ reacts at a collision with a metal were 1.6 decades off, too high in 12, which passes (rev-vdW-DF2 was 1.0 decades off, too high in 10, and passes). The 43 full layers' densities were 27% off, which misses. On metals the outcome was right for 42 of 43 molecules that react on heating, and 18 of 27 that leave whole, which misses. Another 5 of its slowest cases hadn't ended. No rate was checked for a precursor of Mo, Ru or Hf, on a native oxide, or for any precursor on a layer. Our H-terminated Si(100) is taken to keep all its H, but a dimer's loss of H₂ costs only 2.2 eV on average in r²SCAN+rVV10. So a hot face has some bare dimers, whose reactions are left out, and can outweigh those that are given. The SiO₂ slab isn't in its lowest form. The values here count from the slab as it was prepared, unless they say otherwise.", "definitions": "Energies are electronic ones, in eV, with no zero-point term. A binding energy, a top and a reaction energy count from the surface and the molecule apart, and are negative where they lie lower. A reaction's top is its highest saddle, or what stands in for one, and its products may lie higher still. Its barrier is that top above the whole molecule's bound state, as it's given. No barrier was searched between that state and the gas or a path's start, so the desorption barrier is taken as the binding's size. A reaction's values are those of the site where its path was followed, and its product may lie lower at another. A table of the fastest reaction's rates takes each method's own fastest at each temperature. A star marks what is bound to the surface, and ·H a molecule or ligand that has taken up a hydrogen.", "rates": {"about": "Rates are by transition-state theory, from each named method's energies on r²SCAN+rVV10's structures, with a value for each temperature. The spread is the range of the methods' logarithms. rev-vdW-DF2 and optB88-vdW are close kin, so their agreement shows little. Gases are ideal, with their translation, rigid rotation, symmetry number and spin. Calculated vibrations are r²SCAN+rVV10's harmonic ones, of the whole molecule and of the surface's light atoms that it engages. A small imaginary one counts as real, and any under 50 cm⁻¹ is raised to that. Estimated vibrations come from a rule of ours, which turns a gas's rigid motions into soft vibrations and is fitted to calculated ones, so their prefactors are only typical ones. On 919 calculated states, most of them outside that fit, it misses the free energy's thermal part by 12% on average (about 13-fold in a rate at 280 °C), and by far more with bulky ligands, so it's shifted to match a like calculated state where there is one. Where H₂ meets a precursor's fragment, the estimate for a top or an added product is instead the median of the like calculated ones, which misses those by 7% on average. Every site is taken to cover 0.2 nm², to match the calculated one, to ignore its neighbours and to trap each molecule that strikes it while it's empty. Desorption follows from that by detailed balance. “At once” marks a constant over kT/h, about 10¹³ s⁻¹, where this theory fails and no spread is given. A reaction's rate is how fast an unreacted site is converted for good, if that were its only reaction. A product can fall back until its by-product leaves, or until a further step uses it up, which is assumed to take a second. Only the time that a site spends unreacted is counted, so a rate can exceed that step's. The rate includes the wait for a molecule, so it can't exceed the collisions, and methods that all reach that limit may still differ on the barrier. Tunnelling, other conformers and a weakly bound molecule's free gliding are left out, so the spread isn't the whole error. These are single steps on an ideal face, and not rates of growth.", "celsius": [250, 400, 550], "pressures_Pa": {"co-reactant": 100}}, "surfaces": {"H-terminated Si": {"is": "Si(100)-(2×1), with one H on each dimer atom", "note": "This is the flat monohydride, whereas a wafer that was last cleaned in HF is rougher and richer in H.", "slab's_band_edges_from_the_vacuum_eV": {"r²SCAN+rVV10": {"highest_filled": -5.24, "lowest_empty": -3.56}, "HSE06-D3(BJ)": {"highest_filled": -5.49, "lowest_empty": -3.37}}}, "SiO₂": {"is": "amorphous SiO₂ with 4.1 OH per nm²", "note": "This is one patch of 1.5 nm² of one glass, whose sites differ from each other and from other patches'. It has strained small rings, and hollows about 5 Å deep.", "slab's_band_edges_from_the_vacuum_eV": {"r²SCAN+rVV10": {"highest_filled": -8.15, "lowest_empty": -1.93}, "HSE06-D3(BJ)": {"highest_filled": -9.09, "lowest_empty": -1.75}}}}, "precursor_on_the_clean_surfaces": {"H-terminated Si": {"cell": "1.18 nm², 80 atoms before the gas, 2×2 k-points and 540 eV", "doubts": ["Some of these results are doubtful; see the notes after them."], "whole_molecule": {"held_by": "no bond or hydrogen bond, going by distances", "shortest_distances_Å": {"its Mo to the face's H": 2.23}, "binding_energy_eV": {"r²SCAN+rVV10": -0.75, "rev-vdW-DF2": -0.74, "optB88-vdW": -0.92, "HSE06-D3(BJ)": -0.87, "spread": "0.18 eV (24%)"}, "vibrations": "calculated", "desorption": {"log10_prefactor_per_second_at_400_C": 16.3, "log10_rate_constant_per_second": {"r²SCAN+rVV10": [10.4, 11.8, 12.6], "rev-vdW-DF2": [10.5, 11.9, 12.6], "optB88-vdW": [8.8, 10.5, 11.5], "HSE06-D3(BJ)": [9.3, 10.9, 11.9], "spread": [1.7, 1.4, 1.1]}}}, "fastest_reaction_by_r²SCAN+rVV10_at_400_C": {"equation": "MoOCl₄ → MoOCl₃* + Cl*, opening one of the face's Si–Si bonds", "doubts": ["Some of these results are doubtful; see the notes after them."], "sort": "scission of its Mo–Cl bond", "lengths_at_its_top_Å": {"Mo–Cl, parting": 2.61, "Si–Si, parting": 2.72, "Mo–Si, forming": 4.49, "Cl–Si, forming": 2.25}, "barrier_eV": {"r²SCAN+rVV10": 0.96, "rev-vdW-DF2": 1.12, "optB88-vdW": 1.14, "HSE06-D3(BJ)": 0.72, "spread": "0.42 eV (44%)"}, "top_eV": {"r²SCAN+rVV10": 0.21, "rev-vdW-DF2": 0.37, "optB88-vdW": 0.22, "HSE06-D3(BJ)": -0.15, "spread": "0.52 eV (248%)"}, "vibrations": "calculated", "log10_prefactor_per_second_at_400_C": 13.2, "notes_on_the_results": {"doubts": ["An approximate top stands in for its transition state, so its rate is rough.", "Its saddle is DFT's version of a proposed path's top, and wasn't joined to the reactants and the product, so a higher one may lie on the way.", "The total spin changes on its way, and that crossing wasn't calculated."]}}, "other_reactions": [{"equation": "Si–H* + MoOCl₄ → Si–(MoOCl₄·H)*", "r²SCAN+rVV10": {"top_eV": -0.08}, "notes_on_the_results": {"doubts": ["At 400 °C its product mostly falls back."]}}, {"equation": "Si–H* + MoOCl₄ → Si–Cl* + MoHOCl₃", "r²SCAN+rVV10": {"top_eV": 0.11, "reaction_energy_with_the_by_product_in_the_gas_eV": -0.21}}], "notes_on_the_results": {"doubts": ["In r²SCAN+rVV10 both the bound molecule and the face have gained spin, so an electron has probably moved between them, and the binding includes that.", "D3's coefficients for Mo switch near these structures, by a step of about 0.09 eV for each such atom, so HSE06-D3(BJ)'s values are less sure."]}}, "SiO₂": {"cell": "1.45 nm², 101 atoms before the gas, 1×1 k-points and 540 eV", "whole_molecule": {"held_by": "1 bond between its Mo and the face's O and 1 hydrogen bond between its Cl and the face's H", "shortest_distances_Å": {"its Mo to the face's O": 2.42, "its Cl to the face's H": 2.36}, "its_most_stretched_bond": "Mo–Cl, by 4%", "bader_charge_of_the_bound_molecule_e": -0.02, "binding_energy_eV": {"r²SCAN+rVV10": -0.96, "rev-vdW-DF2": -0.78, "HSE06-D3(BJ)": -0.97, "ωB97M-V": -0.99}, "vibrations": "calculated", "desorption": {"log10_prefactor_per_second_at_400_C": 17.2, "log10_rate_constant_per_second": {"r²SCAN+rVV10": [9.2, 11.0, 12.1], "rev-vdW-DF2": [10.9, 12.3, 13.2], "optB88-vdW": [9.3, 11.0, 12.1], "HSE06-D3(BJ)": [9.0, 10.9, 12.0], "ωB97M-V": [8.9, 10.7, 11.9], "spread": [2.0, 1.6, 1.3]}}}, "fastest_reaction_by_r²SCAN+rVV10_at_400_C": {"equation": "O–H* + MoOCl₄ → O–MoOCl₃* + HCl", "doubts": ["Some of these results are doubtful; see the notes after them."], "sort": "exchange of its Cl with the face's O–H", "lengths_at_its_top_Å": {"O–Mo, forming": 3.18}, "barrier_eV": {"r²SCAN+rVV10": 0.66, "rev-vdW-DF2": 0.58, "optB88-vdW": 0.61, "HSE06-D3(BJ)": 0.63, "ωB97M-V": 0.68, "spread": "0.10 eV (15%)"}, "top_eV": {"r²SCAN+rVV10": -0.3, "rev-vdW-DF2": -0.2, "optB88-vdW": -0.33, "HSE06-D3(BJ)": -0.34, "ωB97M-V": -0.31, "spread": "0.14 eV (47%)"}, "reaction_energy_with_the_by_product_in_the_gas_eV": {"r²SCAN+rVV10": 0.03, "rev-vdW-DF2": 0.08, "optB88-vdW": -0.03, "HSE06-D3(BJ)": -0.04, "ωB97M-V": -0.06, "spread": "0.14 eV"}, "the_same_with_the_product_settled_to_a_lower_form_which_the_rates_do_not_use_eV": {"r²SCAN+rVV10": -0.5, "rev-vdW-DF2": -0.35, "optB88-vdW": -0.5, "HSE06-D3(BJ)": -0.54, "ωB97M-V": -0.63, "spread": "0.28 eV (56%)"}, "desorption_barrier_of_the_by_product_eV": {"r²SCAN+rVV10": 0.5, "rev-vdW-DF2": 0.4, "optB88-vdW": 0.44, "HSE06-D3(BJ)": 0.42, "ωB97M-V": 0.36, "spread": "0.14 eV (28%)"}, "vibrations": "calculated", "log10_prefactor_per_second_at_400_C": 13.0, "notes_on_the_results": {"doubts": ["Its top is that of an earlier step, on the one way that DFT traced back from its path's start, and another way might be lower."]}}, "other_reactions": [{"equation": "O–H* + MoOCl₄ → O–MoCl₄(OH)*", "doubts": ["Some of these results are doubtful; see the notes after them."], "r²SCAN+rVV10": {"top_eV": -0.11}, "notes_on_the_results": {"doubts": ["At 400 °C its product mostly falls back.", "Its product is only a shoulder just past the saddle, and no settled form of it was found."]}}]}}, "co_reactant_on_the_clean_surface": {"H-terminated Si": {"cell": "1.18 nm², 80 atoms before the gas, 2×2 k-points and 510 eV", "whole_molecule": {"held_by": "no bond or hydrogen bond, going by distances", "shortest_distances_Å": {"its H to the face's H": 2.64}, "binding_energy_eV": {"r²SCAN+rVV10": -0.04, "rev-vdW-DF2": -0.05, "optB88-vdW": -0.07, "HSE06-D3(BJ)": -0.08, "ωB97M-V": -0.08, "spread": "0.04 eV"}, "vibrations": "calculated", "desorption": {"log10_prefactor_per_second_at_400_C": 12.2, "log10_rate_constant_per_second": {"r²SCAN+rVV10": [12.9, 12.7, 12.6], "rev-vdW-DF2": [12.8, 12.6, 12.5], "optB88-vdW": [12.6, 12.5, 12.4], "HSE06-D3(BJ)": [12.5, 12.4, 12.4], "ωB97M-V": [12.5, 12.4, 12.4], "spread": [0.4, 0.3, 0.2]}}}, "fastest_reaction_by_r²SCAN+rVV10_at_400_C": {"equation": "H₂ → H* + H*, opening one of the face's Si–Si bonds", "sort": "scission of its H–H bond", "lengths_at_its_top_Å": {"H–H, parting": 0.88, "Si–Si, parting": 3.15, "H–Si, forming": 1.79}, "barrier_eV": {"r²SCAN+rVV10": 2.54, "rev-vdW-DF2": 2.47, "optB88-vdW": 2.51, "HSE06-D3(BJ)": 2.5, "ωB97M-V": 2.72, "spread": "0.25 eV (10%)"}, "top_eV": {"r²SCAN+rVV10": 2.5, "rev-vdW-DF2": 2.42, "optB88-vdW": 2.44, "HSE06-D3(BJ)": 2.42, "ωB97M-V": 2.64, "spread": "0.22 eV (9%)"}, "reaction_energy_eV": {"r²SCAN+rVV10": -0.21, "rev-vdW-DF2": -0.17, "optB88-vdW": -0.25, "HSE06-D3(BJ)": -0.23, "ωB97M-V": -0.33, "spread": "0.16 eV (76%)"}, "vibrations": "calculated", "log10_prefactor_per_second_at_400_C": 10.5}, "log10_rate_of_the_fastest_reaction_per_site_per_second": {"r²SCAN+rVV10": [-20.1, -14.7, -11.2], "rev-vdW-DF2": [-19.3, -14.0, -10.7], "optB88-vdW": [-19.5, -14.2, -10.9], "HSE06-D3(BJ)": [-19.3, -14.0, -10.7], "ωB97M-V": [-21.5, -15.7, -12.1], "spread": [1.7, 1.4]}}}, "co_reactant_on_what_the_precursor_leaves_at_250_C": {"H-terminated Si": {"cell": "1.18 nm², 86 atoms before the gas, 2×2 k-points and 540 eV", "whole_molecule": {"held_by": "no bond or hydrogen bond, going by distances", "shortest_distances_Å": {"its H to the face's Cl": 3.1}, "binding_energy_eV": {"r²SCAN+rVV10": -0.05, "rev-vdW-DF2": -0.05, "optB88-vdW": -0.08, "HSE06-D3(BJ)": -0.08, "spread": "0.03 eV"}, "vibrations": "calculated", "desorption": {"log10_prefactor_per_second_at_400_C": 12.4, "log10_rate_constant_per_second": {"r²SCAN+rVV10": [13.0, 12.9, 12.8], "rev-vdW-DF2": [13.0, 12.9, 12.8], "optB88-vdW": [12.8, 12.7, 12.7], "HSE06-D3(BJ)": [12.8, 12.7, 12.6], "spread": [0.2, 0.2, 0.2]}}}, "fastest_reaction_by_r²SCAN+rVV10_at_400_C": {"equation": "MoCl₃(μ-O)* + H₂ → MoHCl₂(μ-O)* + HCl", "sort": "transfer of its hydrogen to the fragment's Cl", "lengths_at_its_top_Å": {"H–H, parting": 1.14, "H–Cl, forming": 1.47, "Mo–H, forming": 1.75}, "desorption_barrier_of_the_by_product_eV": {"r²SCAN+rVV10": 0.32, "rev-vdW-DF2": 0.31, "optB88-vdW": 0.37, "HSE06-D3(BJ)": 0.34, "spread": "0.06 eV (19%)"}, "vibrations": "calculated", "log10_prefactor_per_second_at_400_C": 9.9, "notes_on_the_results": {"doubts": ["A path with a saddle 0.11 eV lower was passed over, for its poorer product or its other stages."]}}}, "SiO₂": {"cell": "1.45 nm², 105 atoms before the gas, 1×1 k-points and 540 eV", "whole_molecule": {"held_by": "no bond or hydrogen bond, going by distances", "shortest_distances_Å": {"its H to the face's Cl": 3.47}, "bader_charge_of_the_bound_molecule_e": 0.0, "binding_energy_eV": {"r²SCAN+rVV10": -0.02, "rev-vdW-DF2": -0.02, "optB88-vdW": -0.03, "HSE06-D3(BJ)": -0.04, "ωB97M-V": -0.03, "spread": "0.02 eV"}, "vibrations": "calculated", "desorption": {"log10_prefactor_per_second_at_400_C": 11.1, "log10_rate_constant_per_second": {"r²SCAN+rVV10": [12.0, 11.8, 11.6], "rev-vdW-DF2": [11.9, 11.8, 11.6], "optB88-vdW": [11.9, 11.7, 11.6], "HSE06-D3(BJ)": [11.8, 11.7, 11.5], "ωB97M-V": [11.9, 11.7, 11.6], "spread": [0.2, 0.1, 0.1]}}}, "fastest_reaction_by_r²SCAN+rVV10_at_400_C": {"equation": "MoOCl₃* + H₂ → MoHOCl₂* + HCl", "sort": "transfer of its hydrogen to the fragment's Cl", "lengths_at_its_top_Å": {"H–H, parting": 0.79, "H–Cl, forming": 2.05, "Mo–H, forming": 2.06}, "desorption_barrier_of_the_by_product_eV": {"r²SCAN+rVV10": 0.39, "rev-vdW-DF2": 0.35, "optB88-vdW": 0.45, "HSE06-D3(BJ)": 0.42, "ωB97M-V": 0.39, "spread": "0.10 eV (26%)"}, "vibrations": "calculated", "log10_prefactor_per_second_at_400_C": 8.9}, "other_reactions": [{"equation": "MoOCl₃* + H₂ → MoHCl₃(OH)*", "r²SCAN+rVV10": {"reaction_energy_eV": 1.09}, "notes_on_the_results": {"doubts": ["At 400 °C its product mostly falls back."]}}]}}, "comparison": {"about": "These are calculated steps on ideal slabs, and no forecast of whether or where a film grows, even where the methods agree. A rule that we built on such steps called 22 of 50 published cases of selective deposition rightly (44%), where always saying “no selectivity” gets 25. What follows comes from the same states as the rates above. The precursor's uptake is how often an empty site gains it for at least a second. Where the bound molecule stays that long, every collision is assumed to count, less any that a calculated saddle before that state turns back. Otherwise it's the collisions times the chance of its likeliest reaction that leaves its central atom there. It has a range where a product can fall back or carry that atom off, or where the whole molecule, if it ignored its neighbours, would fill most sites but leaves within a second, as the further step that uses that state up takes a second or no time. Where r²SCAN+rVV10 has a by-product leave within that second, its calculated exit is the further step, and gives no range.", "log10_of_the_precursor's_uptake_on_H-terminated Si_over_that_on_SiO₂": {"r²SCAN+rVV10": ["-3.7 to -1.7", "-2.7 to -1.3", "-3.2 to -1.1"], "rev-vdW-DF2": ["-4.4 to -1.4", "-4.6 to -1.1", "-5.9 to -0.9"], "optB88-vdW": ["-4.2 to -1.4", "-3.8 to -1.1", "-5.1 to -0.9"], "HSE06-D3(BJ)": [-0.7, -0.3, -0.1], "spread": [3.7, 4.3, 5.8]}, "at_400_C": "By r²SCAN+rVV10, on H-terminated Si the precursor is taken up by reacting (MoOCl₄ → MoOCl₃* + Cl*, opening one of the face's Si–Si bonds), at very roughly 10^-2 s⁻¹, or at about 10^0 s⁻¹ if the product of another path (Si–H* + MoOCl₄ → Si–(MoOCl₄·H)*), which can fall back, is used up at once. On H-terminated Si the top is approximate, so the rate is rough. On H-terminated Si part of that reaction's way has no calculated top, so the rate may be too high. On H-terminated Si that reaction may have an easier way than the one that is given, so the rate may be too low. On H-terminated Si every H is taken to stay, but some may leave as H₂ at this temperature, and the uptake at the freed atoms, which is left out, could be far faster and so overturn any lead of the other face's. On H-terminated Si the precursor also reacts and leaves again (Si–H* + MoOCl₄ → Si–Cl* + MoHOCl₃), at about 10^-2 s⁻¹, which doesn't deposit its central atom but changes the face. On SiO₂ the precursor is taken up by reacting (O–H* + MoOCl₄ → O–MoOCl₃* + HCl), at about 10^1 s⁻¹. On SiO₂ that reaction may have an easier way than the one that is given, so the rate may be too low. Its calculated uptake is at least tenfold faster on SiO₂ by r²SCAN+rVV10, rev-vdW-DF2 and optB88-vdW, but within tenfold on the two by HSE06-D3(BJ). It's over 1 s⁻¹ on both by HSE06-D3(BJ)."}, "run_times": {"about": "Measured hours of all the calculations that this pair draws on, most of which other records share. A card is a GPU.", "programs": ["dft", "dft", "PET-MAD-S 1.6.0", "simple-dftd3 1.7"], "r²SCAN+rVV10": {"core_hours": 1256.04}, "rev-vdW-DF2": {"core_hours": 21.73}, "optB88-vdW": {"core_hours": 26.08}, "HSE06-D3(BJ)": {"core_hours": 102.14, "card_hours": 0.09}, "ωB97M-V": {"core_hours": 23.69, "card_hours": 0.18}, "searches, and other runs": {"core_hours": 184.77, "card_hours": 0.21}}}